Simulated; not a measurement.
{"formula": "SrMgSn", "space_group": "Pnma", "property": "core-level shift in X-ray photoemission", "of": {"line": "Sr 3d", "reference": "strontium, in space group 225"}, "method": {"name": "r²SCAN without spin–orbit coupling, with a core electron lifted to the Fermi level on one atom in a supercell of 48 atoms, and the valence electrons relaxed (ΔSCF). Our own script subtracts the reference crystal's result", "program": "VASP 6.6.1", "known_error": "In our tests on 43 lines of metals it missed the measured shifts by 0.3 eV on average, and Pd's and Pt's in intermetallics were about 0.6 too high."}, "notes": ["A positive shift is a higher binding energy than the reference's. The initial-state part is from the level's depth in the ground state, and the screening part is positive where the hole is screened less well than in the reference. Satellites, vibrations and surfaces are left out.", "The level's depth is from the crystal's own cell, and the screening part from two runs of the supercell with the same settings, with the hole and without. There the hole's atom is a species of its own, and the others may have softer PAW files.", "The reference was calculated at its measured structure."], "caution": "The crystal's structure or ground state is in some doubt; see the notes after the results.", "values": {"binding_energy_from_the_fermi_level_eV": 133.85, "binding_energy_shift_eV": -0.35, "initial_state_part_eV": -0.65, "screening_part_eV": 0.31, "counted_from": "the Fermi level", "reference_counted_from": "the Fermi level"}, "structure": {"cell": {"a": 8.209, "b": 4.888, "c": 8.856}, "sites": [["Sr", "4c", 0.0109, 0.25, 0.1895], ["Mg", "4c", 0.1474, 0.25, 0.5678], ["Sn", "4c", 0.2788, 0.25, 0.8931]], "relaxed_in": "r²SCAN", "starting_structure": "a measured one from the Crystallography Open Database"}, "ground_state": {"method": "r²SCAN", "program": "our DFT code", "energy_above_hull_meV_per_atom": 0, "magnetic_order": "none"}, "notes_on_the_results": {"notes": ["The remaining notes are on the crystal's structure and ground state.", "The ground state's bands, in r²SCAN, touch or overlap only slightly, and that functional can close a real gap."]}, "run_times": {"this_property": ["VASP, r²SCAN ground state with its core levels, 2 runs: 19 s (1 atom, 16×16×16 k-mesh) and 2.3 min (12 atoms, 240 k-points) on 16 vCPUs (AMD EPYC).", "VASP, r²SCAN ΔSCF core-level binding energy from a ground state and a core-hole run, 2 runs (16 k-points): 10 min (48 atoms) and 13 min (27 atoms) on 16 vCPUs.", "Together these used 6.9 vCPU-hours.", "Its runs, timed or not, include those on its reference."]}}